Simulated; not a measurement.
{"series": "added HCl (1/3 for each (1×1) cell), on H-ended (111) faces of the class: group IV", "what_changes": "the material, and with it the slab's cell and thickness", "about": "These values are gathered from the members' own records, and the series may have further members that aren't given here. A pair of members is compared in the methods that have both. The methods disagree on it if two put it in opposite orders, each by more than any stated margin, and it's otherwise too close to tell if one is within that margin. Signs are counted likewise. A percentage is null where the mean size is within the margin. Agreement between methods doesn't show that they're right.", "quantities": [{"quantity": "the mean energy of HCl(g) → HCl(surface, split or whole), in eV", "methods_and_checks": ["r²SCAN+rVV10, on the lowest structures that a search on learned potentials and DFT's relaxations found. A mean or a change counts from the starting surface. RPBE, rev-vdW-DF2 and HSE06 are single points on the r²SCAN+rVV10 structures and lattice, and of those only rev-vdW-DF2 has dispersion. The cell keeps the untreated lattice, so a modified layer can be strained. Energies have no zero-point, thermal or spin–orbit terms, and none is a barrier. Against measurements, r²SCAN+rVV10 overbound atoms on metals by a mean 12% of their bonds (28% for halogens), where RPBE erred by 5%, and its shifts of levels were off by 38%. Both missed our marks. No binding energy was checked on a semiconductor."], "members": [{"member": "Ge(111), with one H on each top Ge atom, at 2.4 per nm²", "note": "Back bonds broken in the cell: 3. Added atoms that lie beneath a neighbour: 0. Atoms other than H, N, O, S and halogens that lie over 1.2 Å from the starting places that they best match: 1 Ge (up to 4.2 Å; 1 lifted by over 1.5 Å, and at most 3.4). Still whole: 0 of the 3 HCl.", "r²SCAN+rVV10": -0.26, "RPBE": 0.1, "rev-vdW-DF2": -0.22, "HSE06": -0.05}, {"member": "Si(111), with one H on each top Si atom, at 2.6 per nm²", "note": "Back bonds broken in the cell: 3. Added atoms that lie beneath a neighbour: 0. Atoms other than H, N, O, S and halogens that lie over 1.2 Å from the starting places that they best match: 1 Si (up to 4.0 Å; 1 lifted by over 1.5 Å, and at most 3.2). Still whole: 0 of the 3 HCl.", "r²SCAN+rVV10": -0.67, "RPBE": -0.26, "rev-vdW-DF2": -0.61, "HSE06": -0.45}], "agreement": {"margin": 0.03, "all methods": {"on_each_member's_sign": {"agree": 1, "disagree": 1}, "on_each_pair's_order": {"agree": 1, "disagree": 0}}, "RPBE against r²SCAN+rVV10": {"on_each_member's_sign": {"agree": 1, "disagree": 1}, "on_each_pair's_order": {"agree": 1, "disagree": 0}, "mean_difference": 0.385, "mean_absolute_difference_as_percent_of_the_mean_size": 82.8, "mean_absolute_difference_in_changes_between_members_as_percent_of_their_mean_size": 12.2}, "rev-vdW-DF2 against r²SCAN+rVV10": {"on_each_member's_sign": {"agree": 2, "disagree": 0}, "on_each_pair's_order": {"agree": 1, "disagree": 0}, "mean_difference": 0.05, "mean_absolute_difference_as_percent_of_the_mean_size": 10.8, "mean_absolute_difference_in_changes_between_members_as_percent_of_their_mean_size": 4.9}, "HSE06 against r²SCAN+rVV10": {"on_each_member's_sign": {"agree": 2, "disagree": 0}, "on_each_pair's_order": {"agree": 1, "disagree": 0}, "mean_difference": 0.215, "mean_absolute_difference_as_percent_of_the_mean_size": 46.2, "mean_absolute_difference_in_changes_between_members_as_percent_of_their_mean_size": 2.4}}}, {"quantity": "the rise of the vacuum level over the slab's inside, in eV", "methods_and_checks": ["r²SCAN+rVV10, on the lowest structures that a search on learned potentials and DFT's relaxations found. A mean or a change counts from the starting surface. RPBE, rev-vdW-DF2 and HSE06 are single points on the r²SCAN+rVV10 structures and lattice, and of those only rev-vdW-DF2 has dispersion. The cell keeps the untreated lattice, so a modified layer can be strained. Energies have no zero-point, thermal or spin–orbit terms, and none is a barrier. Against measurements, r²SCAN+rVV10 overbound atoms on metals by a mean 12% of their bonds (28% for halogens), where RPBE erred by 5%, and its shifts of levels were off by 38%. Both missed our marks. No binding energy was checked on a semiconductor. A rebuilt layer's shift of levels depends on the structure that its search ended in, which all the methods share. In 76 such layers a second search moved it by a mean 22% (0.24 eV) in r²SCAN+rVV10, and by up to 2 eV, with a change of sign. It moved 78 plain overlayers' shifts by a mean 4%, and seven of those by 0.05 to 0.5 eV."], "members": [{"member": "Ge(111), with one H on each top Ge atom, at 2.4 per nm²", "r²SCAN+rVV10": 0.74, "RPBE": 0.71, "rev-vdW-DF2": 0.7, "HSE06": 0.78}, {"member": "Si(111), with one H on each top Si atom, at 2.6 per nm²", "r²SCAN+rVV10": 0.38, "RPBE": 0.37, "rev-vdW-DF2": 0.37, "HSE06": 0.41}], "agreement": {"margin": 0.03, "all methods": {"on_each_member's_sign": {"agree": 2, "disagree": 0}, "on_each_pair's_order": {"agree": 1, "disagree": 0}}, "RPBE against r²SCAN+rVV10": {"on_each_member's_sign": {"agree": 2, "disagree": 0}, "on_each_pair's_order": {"agree": 1, "disagree": 0}, "mean_difference": -0.02, "mean_absolute_difference_as_percent_of_the_mean_size": 3.6, "mean_absolute_difference_in_changes_between_members_as_percent_of_their_mean_size": 5.6}, "rev-vdW-DF2 against r²SCAN+rVV10": {"on_each_member's_sign": {"agree": 2, "disagree": 0}, "on_each_pair's_order": {"agree": 1, "disagree": 0}, "mean_difference": -0.025, "mean_absolute_difference_as_percent_of_the_mean_size": 4.5, "mean_absolute_difference_in_changes_between_members_as_percent_of_their_mean_size": 8.3}, "HSE06 against r²SCAN+rVV10": {"on_each_member's_sign": {"agree": 2, "disagree": 0}, "on_each_pair's_order": {"agree": 1, "disagree": 0}, "mean_difference": 0.035, "mean_absolute_difference_as_percent_of_the_mean_size": 6.2, "mean_absolute_difference_in_changes_between_members_as_percent_of_their_mean_size": 2.8}}}]}